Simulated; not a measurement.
{"formula": "CaPtO3", "space_group": "R-3", "property": "Bader charges", "method": {"name": "r²SCAN, with Bader's analysis of the density", "program": "our DFT code", "known_error": "In our tests on over 100 crystals, our DFT code's and VASP's mean charges of an element differed by 0.01 e in the median, and by about 0.3 e at most, in perchlorates, where our DFT code's match a calculation with all the electrons."}, "notes": ["A Bader charge is not an oxidation state: in a salt it's usually smaller, and in an alloy it also counts how the atoms share the space.", "Our own script averages the atoms' charges, and gives any maximum of the density on a bond between two like atoms of a non-metal or metalloid to those atoms.", "The values leave out spin–orbit coupling.", "The remaining notes are on the crystal's structure and ground state.", "In our tests on compounds of Rh, Ir, Pd, Pt or Au with oxygen or a halogen, the gap in r²SCAN was typically 30 to 50% narrower than HSE06's, which may itself be too wide."], "values": {"mean_charges_e": {"Ca": 1.59, "Pt": 1.58, "O": -1.06}, "mean_basin_volumes_Å3": {"Ca": 11.7, "Pt": 13.1, "O": 13.0}}, "structure": {"cell": {"a": 5.434, "c": 14.948}, "sites": [["Ca", "6c", 0, 0, 0.1375], ["Pt", "6c", 0, 0, 0.3386], ["O", "18f", 0.0162, 0.3765, 0.9274]], "relaxed_in": "r²SCAN", "starting_structure": "a calculated one from the Open Quantum Materials Database"}, "ground_state": {"method": "r²SCAN", "program": "our DFT code", "energy_above_hull_meV_per_atom": 76, "magnetic_order": "none"}, "notes_on_the_results": {"notes": ["The remaining notes are on the crystal's structure and ground state.", "The crystal lies 76 meV per atom above another structure of this formula, a measured one (COD 9010961) in space group Cmcm."]}, "run_times": {"this_property": ["Our DFT code, r²SCAN single point with Bader charges (10 atoms, 7×7×7 k-mesh): 21 s on 4 vCPUs (Intel Xeon)."]}}